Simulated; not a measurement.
{"formula": "CaY2Co", "space_group": "P4/mmm", "property": "plasma frequency and Fermi velocity", "method": {"name": "r²SCAN", "program": "The DFT code and BoltzTraP2 26.3.1", "known_error": "In our tests on 28 metals, its plasma frequencies missed the measured ones by 13% in the median and were mostly too high, most of all in the magnets Fe and FeSn, at 1.7 and 2.6 times the measured."}, "notes": ["BoltzTraP2 interpolated the bands from 2223 irreducible k-points. The sums over the Fermi surface are at 300 K, without spin–orbit coupling. The plasma frequency is Drude's, unscreened. All electrons are taken to have one mean free path λ, which isn't calculated. Correlations that make electrons heavier are left out.", "These are the figures of the magnetic order that is given, and can change much with that order.", "The remaining notes are on the crystal's structure and ground state.", "r²SCAN puts the magnetic metals Cr, Fe and Co too low in energy beside many of their compounds, so one that has been made can seem unstable, most of all where that element is among its competing phases.", "r²SCAN can give a metal moments that are too large, or that the real one lacks, and can choose the wrong order."], "values": {"plasma_frequency_eV": 2.19, "rms_fermi_velocity_1e5_m_per_s": 3.26, "resistivity_times_mean_free_path_1e-16_ohm_m2": 37.5, "lowest_plasma_frequency_eV": 0.52, "highest_plasma_frequency_eV": 2.66, "resistivity_times_mean_free_path_along_best_axis_1e-16_ohm_m2": 25.8, "resistivity_times_mean_free_path_along_worst_axis_1e-16_ohm_m2": 384}, "structure": {"cell": {"a": 3.475, "c": 9.352}, "sites": [["Ca", "1a", 0, 0, 0], ["Y", "2h", 0.5, 0.5, 0.3278], ["Co", "1b", 0, 0, 0.5]], "relaxed_in": "r²SCAN", "starting_structure": "a calculated one from the Alexandria database"}, "ground_state": {"method": "r²SCAN", "program": "dft", "energy_above_hull_meV_per_atom": 15, "magnetic_order": "antiferromagnetic"}, "notes_on_the_results": {"notes": ["The plasma frequency is 2.66 eV in the ab plane and 0.52 along c, with a root mean square of 2.19. On their own k-mesh, these sums have 0.49 states per eV and atom at the Fermi level.", "The resistivity times λ is 25.8 × 10⁻¹⁶ Ω m² in the ab plane and 384 along c, with a harmonic mean of 37.5."]}, "run_times": {"this_property": ["r²SCAN single point with band energies, 16 runs (16 atoms, 484 k-points, spin-polarised): from 86 s (bands at 36 k-points) to 6.2 min (bands at 320 k-points) on 16 vCPUs (Intel Xeon), summing to 54 min.", "BoltzTraP2, band interpolation and Boltzmann transport, 6 runs (16 atoms, 22 bands): from 3 s (36 irreducible k-points) to 42 s (2,223 irreducible k-points) on 4 vCPUs (Intel Xeon), summing to 67 s.", "Together these used 15 vCPU-hours."]}}